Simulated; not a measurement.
{"formula": "V2Pd8In", "space_group": "C2/m", "property": "magnetic ground state among collinear orders", "method": {"name": "r²SCAN", "program": "dft", "known_error": "On metals of V to Ni other than oxides and halides in our tests, it told rightly whether a magnet has a net moment or is an antiferromagnet in 82 of 96, made strong magnets' net moments 14% too large on average, and gave moments to 13 of 22 that have no magnetic order. Its competing phases and elements may have used any of our builds. Put on one zero, their energies agreed within 0.13 meV per atom in nine of ten, but about one magnetic run in fifty ended in another state."}, "notes": ["The moments are spins alone, and a site's is that within a sphere whose radius is about 0.4 of its atom's shortest bond.", "A label such as Pd2 counts that element's sites, in the structure's order.", "Plain r²SCAN's moments in the antiferromagnetic metals that we tested were about right where the measured ones are large, but 1 to 2 μB too high where those are about 2 μB or less. Plain r²SCAN also gives moments, small or large, to many metals that have no magnetic order."], "caution": "Some of these results are doubtful; see the notes after them.", "values": {"magnetic_order": "antiferromagnetic", "kind_of_order_is_decided_in_this_method": true, "net_moment_μB_per_formula_unit": 0.0, "site_moments_μB": {"V": [1.73, -1.73], "Pd2": [0.03, -0.03], "Pd4": [0.03, -0.03]}, "list_of_orders": [{"order": "the ground state's order (spins opposed in half of the V–V pairs at 2.89 Å, half at 4.69 Å and all at 6.12 Å)", "energy_meV_per_magnetic_atom": -12.3}, {"order": "spins opposed in none of the V–V pairs at 2.89 Å, all at 4.69 Å and none at 6.12 Å", "energy_meV_per_magnetic_atom": -9.5}, {"order": "spins opposed in half of the V–V pairs at 2.89 Å, half at 4.69 Å and none at 6.12 Å", "energy_meV_per_magnetic_atom": -7.1}, {"order": "spins opposed in none of the V–V pairs at 2.89 Å, all at 4.69 Å and all at 6.12 Å", "energy_meV_per_magnetic_atom": -5.9}, {"order": "parallel spins", "energy_meV_per_magnetic_atom": 0}, {"order": "spins opposed in all of the V–V pairs at 2.89 Å, all at 4.69 Å and all at 6.12 Å", "energy_meV_per_magnetic_atom": 8.6}]}, "structure": {"cell": {"a": 14.089, "b": 3.947, "c": 6.202, "beta": 105.06}, "sites": [["V", "4i", 0.2749, 0, 0.3534], ["Pd", "4i", 0.0988, 0, 0.4645], ["Pd", "4i", 0.1826, 0, 0.9172], ["Pd", "4i", 0.3537, 0, 0.7965], ["Pd", "4i", 0.4535, 0, 0.2734], ["In", "2a", 0, 0, 0]], "relaxed_in": "r²SCAN", "starting_structure": "a calculated one from the Alexandria database"}, "ground_state": {"method": "r²SCAN", "program": "dft", "energy_above_hull_meV_per_atom": 46}, "notes_on_the_results": {"notes": ["By their coarse meshes of k-points, the list's energies can be several meV off.", "Spins are opposed in half of the V–V pairs at 2.89 Å and in all at 3.95 Å.", "This is the lowest state found from 13 collinear starts. The list's distances and energies, per V, are from rougher runs with fewer k-points, on the structure relaxed from parallel spins. With the two compared states relaxed and with the full k-points, this state lies 12.9 meV per V below parallel spins. The list leaves out further states, from −3.5 up.", "By our own fit to the orders' energies, the couplings compete. So a non-collinear order, which this search leaves out, may be lower."]}}